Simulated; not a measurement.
{"formula": "V5As4", "space_group": "I4/m", "property": "magnetic ordering temperature, exchange couplings and magnons", "method": {"name": "r²SCAN linear response, with a classical Monte Carlo", "program": "The DFT code and UppASD 6.0.2"}, "notes": ["The spins are turned slightly, with all the electrons free to relax, and the energy is mapped on E = −Σ J e·e over pairs of unit vectors, so a positive J favours parallel spins.", "The Curie–Weiss temperature is much rougher than an ordering temperature, and can have the wrong sign where couplings compete.", "A coupling's neighbours are the number of such pairs that an atom of its first site has, on average.", "An element's sites are numbered as they come in the structure."], "caution": "The crystal's structure or ground state is in some doubt; see the notes after the results.", "values": {"neel_temperature_K": null, "mean_field_temperature_K": 80, "curie_weiss_temperature_K": -5.8, "model_keeps_the_order": true, "magnon_bandwidth_meV": 185, "mean_spins_with_what_they_induce_μB": {"V2": 0.31}, "chief_couplings": [{"pair": "V2–V2", "distance_Å": 3.0, "neighbours": 2, "spins": "half opposed", "J_meV": 2.9}, {"pair": "V2–V2", "distance_Å": 3.05, "neighbours": 1, "spins": "opposed", "J_meV": -8.4}, {"pair": "V2–V2", "distance_Å": 3.05, "neighbours": 1, "spins": "opposed", "J_meV": -6.2}, {"pair": "V2–V2", "distance_Å": 3.24, "neighbours": 1, "spins": "parallel", "J_meV": -0.24}, {"pair": "V2–V2", "distance_Å": 3.24, "neighbours": 1, "spins": "parallel", "J_meV": -0.1}, {"pair": "V2–V2", "distance_Å": 4.24, "neighbours": 1, "spins": "opposed", "J_meV": 1.6}, {"pair": "V2–V2", "distance_Å": 4.42, "neighbours": 4, "spins": "half opposed", "J_meV": 0.8}, {"pair": "V2–V2", "distance_Å": 5.34, "neighbours": 2, "spins": "opposed", "J_meV": 1.1}, {"pair": "V2–V2", "distance_Å": 6.76, "neighbours": 2, "spins": "parallel", "J_meV": 1.2}, {"pair": "V2–V2", "distance_Å": 6.76, "neighbours": 2, "spins": "parallel", "J_meV": 0.9}, {"pair": "V2–V2", "distance_Å": 6.76, "neighbours": 4, "spins": "parallel", "J_meV": 0.0}, {"pair": "V2–V2", "distance_Å": 7.75, "neighbours": 1, "spins": "opposed", "J_meV": -1.6}, {"pair": "V2–V2", "distance_Å": 7.75, "neighbours": 1, "spins": "opposed", "J_meV": -1.0}]}, "structure": {"cell": {"a": 9.282, "c": 3.242}, "sites": [["V", "2a", 0, 0, 0], ["V", "8h", 0.3078, 0.3763, 0], ["As", "8h", 0.0585, 0.2814, 0]], "relaxed_in": "r²SCAN", "starting_structure": "a calculated one from the Open Quantum Materials Database"}, "ground_state": {"method": "r²SCAN", "program": "dft", "energy_above_hull_meV_per_atom": 36, "magnetic_order": "antiferromagnetic", "kind_of_order_is_decided_in_this_method": false}, "notes_on_the_results": {"notes": ["In this calculation it is a metal.", "All of one atom's couplings add up to: V2 +22.0 meV. In such a sum each counts as positive where it favours this order. The model fades them out between 12 and 24 Å, and each sum is of the faded ones, though the chief couplings are given whole. Couplings that aren't listed change these sums markedly. Pairs that the crystal's symmetry relates have different couplings in this order, which no Heisenberg model on a rigid lattice would give. The couplings are therefore averaged for all but the magnons, and then add up to: V2 +20.8 meV. In the model, parallel spins lie 11 meV per spin above this order, with the structure held.", "In the model this order is stable against every small turn, so no spiral, canting or other order lies lower.", "In a classical Monte Carlo (UppASD) it orders at 38 K, against 80 K in mean field. In one direction the order has next to no stiffness, so the Monte Carlo's figure depends much on the shape of the sample that was simulated, and isn't given as a value.", "The magnons are from linear spin-wave theory without anisotropy, and long waves travel at 57 km/s in the fastest direction. The long waves' speed in the slowest direction couldn't be settled. But the long waves depend too much on distant couplings for that to be given as a value. The higher magnons would be broadened by the electrons' spin flips. The model holds these small moments at a fixed size, so its magnons may be far off.", "The response is on a k-mesh of 648 points, with a smearing of 0.1 eV.", "A metal's distant couplings converge slowly. In our test on 142 metals of up to 16 atoms, by the force theorem, a k-mesh 1.5 times as fine, with the couplings faded out by 36 Å, changed the mean-field temperature by a median 1%. It changed those stiffnesses and magnon speeds that we would give as values by a median 3%, and one in ten by over 14%, and it reversed the order's stability against small turns in 9 of the metals.", "The state that began with all its spins parallel has lost its moments, and lies 1.5 meV per spin above this order in r²SCAN, which is far less than parallel spins do in the model. The long magnons' speed rests on that energy, so the model's is doubtful.", "The remaining notes are on the crystal's structure and ground state.", "The magnetic order is undecided, since the lowest states are too close to rank with confidence. DFT often gives a metal weak moments that the real one lacks, so this one's may not be real."]}, "run_times": {"this_property": ["r²SCAN single point (9 atoms, 96 k-points, spin-polarised, light settings): 20 s on 4 vCPUs (AMD EPYC).", "r²SCAN single point with exchange couplings (9 atoms, 648 k-points, spin-polarised): 23 min on 16 vCPUs (Intel Xeon).", "UppASD, classical Heisenberg Monte Carlo temperature scan with the model's ground state and spin waves (4 spins and 3,288 couplings per cell, supercells of some thousands of spins): 7.9 min on 4 vCPUs (AMD EPYC).", "Together these used 6.6 vCPU-hours."]}}